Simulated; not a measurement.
{"formula": "Zr3InC", "space_group": "Cmcm", "property": "plasma frequency and Fermi velocity", "method": {"name": "r²SCAN", "program": "The DFT code and BoltzTraP2 26.3.1", "known_error": "In our tests on 28 metals, its plasma frequencies missed the measured ones by 13% in the median and were mostly too high, most of all in the magnets Fe and FeSn, at 1.7 and 2.6 times the measured."}, "notes": ["BoltzTraP2 interpolated the bands from 490 irreducible k-points. The sums over the Fermi surface are at 300 K, without spin–orbit coupling. The plasma frequency is Drude's, unscreened. All electrons are taken to have one mean free path λ, which isn't calculated. Correlations that make electrons heavier are left out."], "caution": "The crystal's structure or ground state is in some doubt; see the notes after the results.", "values": {"plasma_frequency_eV": 3.71, "rms_fermi_velocity_1e5_m_per_s": 4.05, "resistivity_times_mean_free_path_1e-16_ohm_m2": 15.3, "lowest_plasma_frequency_eV": 2.22, "highest_plasma_frequency_eV": 5.09, "resistivity_times_mean_free_path_along_best_axis_1e-16_ohm_m2": 8.67, "resistivity_times_mean_free_path_along_worst_axis_1e-16_ohm_m2": 37.3}, "structure": {"cell": {"a": 3.431, "b": 12.003, "c": 9.305}, "sites": [["Zr", "4c", 0, 0.0355, 0.25], ["Zr", "8f", 0, 0.3765, 0.0387], ["In", "4c", 0, 0.7479, 0.25], ["C", "4a", 0, 0, 0]], "relaxed_in": "r²SCAN", "starting_structure": "a calculated one from the Alexandria database"}, "ground_state": {"method": "r²SCAN", "program": "dft", "energy_above_hull_meV_per_atom": 0, "magnetic_order": "none"}, "notes_on_the_results": {"notes": ["The plasma frequency is 5.09 eV along a, 3.22 along c and 2.22 along b, with a root mean square of 3.71. On their own k-mesh, these sums have 0.61 states per eV and atom at the Fermi level.", "The resistivity times λ is 8.67 × 10⁻¹⁶ Ω m² along a, 18.4 along c and 37.3 along b, with a harmonic mean of 15.3.", "The remaining notes are on the crystal's structure and ground state.", "Learned potentials relaxed some other structures of this formula and put them higher, and DFT didn't calculate them, so one may still be lower."]}, "run_times": {"this_property": ["r²SCAN single point with band energies, 5 runs (10 atoms, 288 k-points): from 11 s (bands at 220 k-points) to 18 s (bands at 490 k-points) on 16 vCPUs (AMD EPYC), summing to 67 s.", "BoltzTraP2, band interpolation and Boltzmann transport, 3 runs (10 atoms, 6 bands): from 5 s (88 irreducible k-points) to 6 s (490 irreducible k-points) on 4 vCPUs (Intel Xeon), summing to 16 s.", "Together these used 19 vCPU-minutes."]}}